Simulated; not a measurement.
{"formula": "Gd5Ru2O12", "space_group": "C2/m", "property": "surface energy and band edges", "of": {"face": "(1 0 0)", "termination": "2 Gd, with 2 O at 0.37 Å beneath it as cut"}, "method": {"name": "r²SCAN on a slab", "program": "dft", "known_error": "Magnets with a gap are untested, and on ten faces of other crystals ionisation energies were on average 0.8 eV too low in r²SCAN and 0.4 eV off in HSE06, and up to 1.7 and 1.1 too low."}, "notes": ["The slab was started in the crystal's magnetic order, and no other was tried at the face.", "The moments are sizes, for each element's outermost atoms, however deep those lie. Each is within a sphere whose radius is about 0.4 of its atom's shortest bond, so a change in that bond at the face changes the value by that alone.", "The cut breaks 18.4 Gd–O (2.31 Å) bonds per nm², for the two new faces together.", "The slab's atoms weren't shaken in DFT, so any distortion that orders the orbitals at the face may have been missed. In our tests with a U on six faces whose ions have a choice of orbitals, shaking lowered two surface energies, by 12 and 23%.", "The slab is bare and stoichiometric. A learned potential (PET-OMat, with Tb for Gd) chose its cut and starting positions, from which r²SCAN relaxed it, with its middle held. A reconstruction may have been missed.", "The remaining notes are on the crystal's structure and ground state.", "r²SCAN can choose the wrong magnetic order, or give one to a crystal that really has none."], "caution": "The crystal's structure or ground state is in some doubt; see the notes after the results.", "structure": {"cell": {"a": 12.471, "b": 5.847, "c": 7.428, "beta": 107.47}, "sites": [["Gd", "2a", 0, 0, 0], ["Gd", "4i", 0.304, 0, 0.1412], ["Gd", "4i", 0.3097, 0, 0.6697], ["Ru", "4h", 0, 0.2356, 0.5], ["O", "4i", 0.0003, 0, 0.6901], ["O", "4i", 0.4996, 0, 0.3228], ["O", "8j", 0.1538, 0.2507, 0.0756], ["O", "8j", 0.162, 0.2564, 0.5811]], "relaxed_in": "r²SCAN", "starting_structure": "a calculated one from the Open Quantum Materials Database", "slab": {"atoms": 114, "thickness_A": 17.8, "surface_cell": {"a": 7.43, "b": 11.69, "gamma": 90.1}}}, "values": {"surface_energy_J_per_m2": 1.57, "ionisation_energy_eV": 3.38, "electron_affinity_eV": 2.18, "gap_at_face_eV": 1.2, "tensile_surface_stress_averaged_over_directions_N_per_m": 0.3, "outer_atoms_move_out_from_slab_middle_A": {"Gd": -0.27}, "moment_within_spheres_of_topmost_atoms_μB": {"Gd": 6.79, "Ru": 1.26}, "their_moment_within_spheres_in_the_crystal_μB": {"Gd": 6.86, "Ru": 1.34}}, "ground_state": {"method": "r²SCAN", "program": "dft", "energy_above_hull_meV_per_atom": 0, "magnetic_order": "antiferromagnetic"}, "notes_on_the_results": {"notes": ["A calculation of the band edges in HSE06 failed.", "The remaining notes are on the crystal's structure and ground state.", "Without a U, the gap in r²SCAN of a compound with moments on an open d shell can be several times too narrow.", "The ground state leaves out spin–orbit coupling, which is strong on Ru, and can change or remove the moments, and with them the order and any gap."]}, "run_times": {"this_property": ["The learned potential PET-OMat, first guess at the structure, which DFT may not use (38 atoms): 11 s on 4 vCPUs (AMD EPYC).", "The learned potential PET-OMat, screening and relaxations of candidate slabs, 4 runs: from 88 s (at most 96 atoms, 1 face) to 8.4 min (at most 195 atoms, 8 faces) on 16 vCPUs, summing to 18 min.", "r²SCAN relaxation in a fixed cell, 6 runs (spin-polarised, cell with vacuum): from 13 min (76 atoms, 6 k-points, 5 steps) to 3.6 h (114 atoms, 8 k-points, 6 steps) on 16 vCPUs (AMD EPYC), summing to 6.2 h.", "r²SCAN relaxation in a fixed cell (114 atoms, 24 k-points, spin-polarised, cell with vacuum, 4 steps): 67 min on 32 vCPUs (AMD EPYC).", "r²SCAN single point, 9 runs (spin-polarised): from 27 s (38 atoms, 24 k-points) to 11 min (76 atoms, 15 k-points, cell with vacuum) on 16 vCPUs, summing to 41 min.", "r²SCAN single point, 6 runs (spin-polarised): from 8.8 min (38 atoms, 480 k-points) to 2.6 h (114 atoms, 48 k-points, cell with vacuum) on 32 vCPUs, summing to 6.2 h.", "r²SCAN single point with band energies (114 atoms, 15 k-points, bands at 17 k-points, spin-polarised, cell with vacuum): 46 min on 32 vCPUs (AMD EPYC).", "r²SCAN single point with band energies, 2 runs (spin-polarised): 27 s (38 atoms, 18 k-points, bands at 1 k-point) and 22 min (114 atoms, 6 k-points, bands at 17 k-points, cell with vacuum) on 16 vCPUs (AMD EPYC).", "HSE06 single point with band energies (38 atoms, 18 k-points, bands at 4 k-points, spin-polarised): 14 min on 32 vCPUs (Intel Xeon).", "HSE06 single point, unfinished, 3 runs (76 atoms, spin-polarised, cell with vacuum): from 5.0 h to 6.3 h (both of those: 6 k-points) on 32 vCPUs (AMD EPYC), summing to 16 h.", "r²SCAN single point, with its SCF unconverged (114 atoms, 6 k-points, spin-polarised, cell with vacuum): 71 min on 16 vCPUs (AMD EPYC).", "Together these used 926 vCPU-hours.", "These runs were for 4 cuts of its faces together."]}}